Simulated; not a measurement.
{"material": "amorphous Si₇₈Al₁₄B₈ oxynitride with 14% N", "family": "silicate glasses and oxynitrides", "design": {"base": "Si", "second": "Al", "second_percent": 14, "third": "B", "third_percent": 8, "fourth": null, "fourth_percent": 0, "nitrogen": 14}, "nominal_atomic_percent": {"Al": 5.06, "B": 2.89, "N": 8.94, "O": 54.91, "Si": 28.2}, "method": "One cell of this glass, which learned potentials quenched from the melt and DFT then relaxed. One cell's values scatter about the glass's. Springs kept the hot anions from pairing. So fast a quench leaves more disorder than a real glass has, and the composition may really crystallise or unmix. VASP then calculated the cells in r²SCAN+rVV10 at one k-point, without spin. A learned potential proposes how the ions follow a strain or a field, and directions in which it slides are pinned. That can leave one cell's modulus a fifth too high. The moduli are Voigt's averages, an upper bound. Neighbours are counted within 1.32 times the cation's usual distance to its three nearest anions, and their means are over the cations. The mean bond length averages each kind of bond's median. The formation energy is from the elements' crystals and molecules, with no correction. The electrons' responses are plain r²SCAN's. The spectrum is of independent electrons on a finer mesh, with the empty bands raised by HSE06's shift. Tauc's line is fitted where α is 30,000 to 200,000 per cm, and no gap is given where it ends well below the cells' lowest transitions. The index is at 633 nm, from ε∞ in a finite field, with that spectrum's dispersion.", "check_against_measurements": {"summary": "Against measurements on dense films and bulk glasses of oxides and oxynitrides, this method's mean error, and its root-mean-square error in a change, were: density 1% low and 5% (45 cases); Young's modulus 18% low and 21% (29 cases); index 1% high and 3% (34 cases); dielectric constant κ 3% low and 37% (76 cases); Tauc gap 13% low and 23% (31 cases, and 1 with no value). Over amorphous materials of all sorts, they were 1% high and 2% for 50 bond lengths, and 1% high and 13% for 53 coordination numbers. No formation energy or thermal conductivity was compared.", "properties": {"density": {"bar": "met", "least_change_taken_as_resolved": "12%"}, "Young's modulus": {"bar": "missed, with an error in a change of 21% (23% among films), against a bar of 11% and 64% for predicting no change", "least_change_taken_as_resolved": "26%"}, "refractive index": {"bar": "missed, with an error in a change of 4.1% among films, against a bar of 3.5% and 19% for predicting no change", "least_change_taken_as_resolved": "7%"}, "dielectric constant κ": {"bar": "missed, with an error in a change of 37% (45% among films), against a bar of 15% and 90% for predicting no change", "least_change_taken_as_resolved": "57%"}, "Tauc gap": {"bar": "missed, with an error in a change of 23%, against a bar of 9% and 39% for predicting no change", "least_change_taken_as_resolved": "26%"}, "mean bond length": {"bar": "missed, with an error in a change of 2.7% among films, against a bar of 2% and 22% for predicting no change", "least_change_taken_as_resolved": "4%"}, "mean coordination number": {"bar": "missed, with an error in a change of 13% (15% among films), against a bar of 10% and 69% for predicting no change", "least_change_taken_as_resolved": "17%"}}}, "atoms_in_the_cell": {"Al": 6, "B": 3, "N": 9, "O": 56, "Si": 28}, "density_g_per_cm3": 2.29, "youngs_modulus_gpa": 75.987, "mean_coordination": 3.946, "mean_bond_length_angstrom": 1.653, "formation_energy_ev_per_atom": -2.628, "static_dielectric_constant": 4.45, "refractive_index": 1.532, "tauc_gap_ev": 6.216, "bulk_modulus_gpa": 43.57, "shear_modulus_gpa": 31.417, "electronic_dielectric_constant": 2.316, "hse06_gap_between_levels_at_gamma_ev": 4.965, "failures": [], "structure_from_the_learned_potential": {"cubic_cell_side_angstrom": 11.341, "positions_angstrom": {"Al": [[8.459, 9.422, 11.226], [8.16, 1.874, 3.138], [0.086, 10.986, 1.586], [0.171, 5.885, 8.293], [9.138, 7.016, 1.474], [5.995, 9.567, 9.776]], "B": [[7.868, 0.414, 9.533], [6.048, 8.992, 1.358], [9.892, 4.012, 3.31]], "N": [[6.784, 6.989, 6.744], [5.224, 10.089, 4.7], [10.418, 5.719, 9.737], [8.505, 3.696, 3.107], [5.331, 0.966, 6.349], [0.891, 0.705, 2.933], [8.909, 6.72, 5.608], [8.988, 7.738, 11.105], [10.948, 3.123, 2.781]], "O": [[5.522, 5.552, 11.012], [0.425, 2.177, 5.216], [2.808, 8.729, 4.594], [5.844, 7.83, 9.177], [0.666, 11.193, 6.555], [10.066, 9.708, 4.792], [6.633, 1.346, 3.917], [2.533, 1.761, 6.846], [10.382, 5.856, 1.281], [2.447, 7.86, 2.08], [4.925, 8.274, 1.55], [7.746, 10.398, 9.845], [4.647, 10.367, 10.538], [8.101, 1.39, 1.453], [3.967, 5.818, 1.65], [1.669, 2.84, 0.976], [9.449, 0.019, 6.896], [11.287, 7.368, 4.543], [3.525, 1.559, 2.175], [3.29, 7.406, 10.912], [0.564, 9.363, 2.964], [9.205, 7.456, 8.344], [4.362, 0.907, 8.733], [2.284, 10.656, 9.343], [9.62, 1.111, 3.885], [0.863, 10.375, 0.204], [7.581, 10.568, 4.85], [4.166, 3.448, 0.412], [11.303, 1.695, 7.875], [11.194, 5.728, 6.634], [5.052, 5.826, 8.346], [7.609, 5.866, 9.573], [3.223, 0.904, 4.561], [7.058, 1.03, 8.628], [6.699, 9.647, 2.392], [1.792, 6.265, 8.761], [4.318, 8.08, 6.65], [1.243, 5.946, 11.281], [8.803, 1.121, 10.24], [9.504, 10.584, 0.772], [5.825, 10.15, 8.082], [11.027, 10.514, 9.054], [9.548, 8.276, 2.632], [6.674, 9.086, 0.156], [6.713, 5.284, 4.368], [10.349, 4.958, 4.19], [6.063, 4.226, 2.005], [6.833, 7.864, 4.254], [3.328, 10.526, 6.51], [1.014, 8.369, 9.932], [3.098, 1.173, 10.959], [2.926, 10.418, 2.624], [10.892, 3.725, 0.02], [10.759, 1.294, 0.776], [8.352, 9.157, 6.758], [7.751, 6.206, 2.124]], "Si": [[10.632, 8.603, 3.736], [10.466, 6.133, 5.258], [6.078, 0.298, 4.964], [1.865, 6.997, 10.204], [11.062, 5.338, 11.276], [0.091, 2.8, 1.204], [8.378, 7.576, 6.992], [11.131, 1.728, 3.771], [10.875, 0.092, 7.727], [5.362, 7.268, 7.574], [5.693, 0.399, 7.952], [8.969, 10.266, 5.802], [7.259, 6.562, 5.139], [0.958, 1.491, 6.563], [2.217, 9.058, 3.11], [3.588, 0.753, 6.131], [3.933, 9.321, 5.625], [3.146, 2.265, 0.777], [9.184, 0.851, 0.456], [6.029, 6.145, 9.641], [3.661, 7.325, 1.165], [0.965, 9.984, 10.002], [2.593, 0.609, 3.093], [3.605, 0.068, 9.92], [4.953, 4.733, 0.964], [9.036, 6.699, 9.792], [6.571, 9.378, 3.972], [7.303, 4.856, 2.859]]}}, "structure_relaxed_by_dft": {"cubic_cell_side_angstrom": 11.324, "positions_angstrom": {"Al": [[8.455, 9.398, 11.215], [8.139, 1.873, 3.121], [0.086, 10.951, 1.598], [0.183, 5.879, 8.274], [9.123, 6.994, 1.47], [6.0, 9.553, 9.764]], "B": [[7.872, 0.406, 9.511], [6.038, 8.986, 1.36], [9.88, 4.012, 3.294]], "N": [[6.775, 6.987, 6.736], [5.208, 10.072, 4.702], [10.414, 5.705, 9.714], [8.495, 3.69, 3.097], [5.326, 0.963, 6.339], [0.889, 0.701, 2.942], [8.898, 6.71, 5.6], [8.985, 7.717, 11.089], [10.939, 3.123, 2.774]], "O": [[5.528, 5.545, 11.005], [0.412, 2.187, 5.22], [2.775, 8.727, 4.593], [5.851, 7.819, 9.169], [0.661, 11.175, 6.54], [10.042, 9.708, 4.779], [6.613, 1.35, 3.895], [2.53, 1.769, 6.843], [10.364, 5.828, 1.278], [2.431, 7.846, 2.079], [4.917, 8.264, 1.556], [7.745, 10.373, 9.833], [4.646, 10.345, 10.52], [8.09, 1.391, 1.436], [3.968, 5.81, 1.656], [1.667, 2.842, 0.967], [9.429, 0.034, 6.893], [11.273, 7.375, 4.534], [3.52, 1.562, 2.172], [3.288, 7.399, 10.899], [0.548, 9.362, 2.941], [9.203, 7.46, 8.333], [4.356, 0.901, 8.719], [2.278, 10.631, 9.322], [9.597, 1.115, 3.881], [0.873, 10.365, 0.21], [7.557, 10.567, 4.85], [4.16, 3.444, 0.399], [11.294, 1.692, 7.88], [11.181, 5.722, 6.621], [5.034, 5.826, 8.337], [7.607, 5.85, 9.545], [3.23, 0.896, 4.557], [7.057, 1.026, 8.613], [6.681, 9.652, 2.394], [1.802, 6.254, 8.747], [4.296, 8.066, 6.644], [1.251, 5.916, 11.268], [8.818, 1.107, 10.215], [9.497, 10.56, 0.786], [5.825, 10.13, 8.07], [11.004, 10.491, 9.044], [9.518, 8.26, 2.627], [6.671, 9.073, 0.159], [6.697, 5.273, 4.367], [10.333, 4.97, 4.163], [6.051, 4.205, 2.008], [6.827, 7.852, 4.239], [3.314, 10.518, 6.516], [1.001, 8.348, 9.931], [3.091, 1.166, 10.942], [2.921, 10.403, 2.607], [10.86, 3.703, 0.006], [10.752, 1.283, 0.783], [8.345, 9.151, 6.744], [7.735, 6.195, 2.124]], "Si": [[10.604, 8.601, 3.727], [10.457, 6.13, 5.242], [6.052, 0.308, 4.945], [1.862, 6.981, 10.195], [11.048, 5.317, 11.254], [0.09, 2.795, 1.198], [8.371, 7.57, 6.983], [11.113, 1.73, 3.769], [10.855, 0.093, 7.721], [5.354, 7.267, 7.566], [5.689, 0.399, 7.936], [8.947, 10.269, 5.791], [7.249, 6.553, 5.134], [0.958, 1.494, 6.559], [2.202, 9.051, 3.102], [3.585, 0.76, 6.132], [3.911, 9.314, 5.622], [3.14, 2.261, 0.77], [9.184, 0.845, 0.454], [6.028, 6.128, 9.625], [3.654, 7.316, 1.17], [0.961, 9.966, 9.992], [2.592, 0.608, 3.092], [3.598, 0.06, 9.904], [4.948, 4.721, 0.965], [9.033, 6.685, 9.773], [6.551, 9.365, 3.972], [7.29, 4.845, 2.862]]}}, "run_times": ["melt and quench on the learned potential PET-MAD-S 1.6 (with VASP's single points, to correct its pressure), 6 runs (100 to 102 atoms): 2,830 to 3,254 s each on 4 vCPUs (Intel Xeon).", "r²SCAN+rVV10 relaxation in VASP, 6 runs (100 to 102 atoms): 194 to 433 s each on 16 vCPUs (AMD EPYC, Intel Xeon).", "r²SCAN response to a field in VASP, 4 runs (100 to 102 atoms): 553 to 1,516 s each on 16 vCPUs (AMD EPYC, Intel Xeon).", "r²SCAN+rVV10 force constants in VASP, 4 runs (100 to 102 atoms): 513 to 778 s each on 16 vCPUs (AMD EPYC, Intel Xeon).", "r²SCAN+rVV10 elastic constants in VASP, 6 runs (100 to 102 atoms): 506 to 878 s each on 16 vCPUs (AMD EPYC, Intel Xeon).", "HSE06 levels in VASP, 4 runs (100 to 102 atoms): 123 to 153 s each on 16 vCPUs (AMD EPYC, Intel Xeon).", "r²SCAN optical spectrum in VASP, 4 runs (100 to 102 atoms): 347 to 628 s each on 16 vCPUs (AMD EPYC, Intel Xeon).", "r²SCAN response to a field in VASP (again, by damped steps, as the Born charges had missed their sum rule), 2 runs (100 to 102 atoms): 1,384 to 2,015 s each on 16 vCPUs (AMD EPYC)."]}